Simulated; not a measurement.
{"formula": "NiPt", "space_group": "C2/m", "property": "magnetic moments under pressure", "method": {"name": "r²SCAN, from cells of slightly less and more volume with the shape and atoms relaxed, at 0 K", "program": "dft", "known_error": "In our tests of r²SCAN on three strongly magnetic metals, the net moment's fall with pressure was within 12% of the measured one in two of them, but three times too small in YFe₂, and in 29 crystals whose d ln m/d ln V was 1 or more, another meta-GGA found no magnetic order in half, and typically differed by a factor of two in the rest."}, "notes": ["The values leave out spin–orbit coupling.", "The remaining notes are on the crystal's structure and ground state.", "r²SCAN can give a metal moments that are too large, or that the real one lacks, and can choose the wrong order."], "caution": "The crystal's structure or ground state is in some doubt; see the notes after the results.", "values": {"log_moment_slope_with_log_volume": 0.77, "hydrostatic_bulk_modulus_GPa": 224}, "structure": {"cell": {"a": 8.833, "b": 2.711, "c": 4.484, "beta": 101.89}, "sites": [["Ni", "4i", 0.1307, 0, 0.3702], ["Pt", "4i", 0.3803, 0, 0.146]], "relaxed_in": "r²SCAN", "starting_structure": "a calculated one from the Alexandria database"}, "ground_state": {"method": "r²SCAN", "program": "dft", "energy_above_hull_meV_per_atom": 35, "magnetic_order": "ferromagnetic"}, "notes_on_the_results": {"notes": ["With 2% less and more volume (steps of 0.02 in ln V), and the shape and atoms relaxed, in the same magnetic order, the pressure changes by +4.78 and −4.17 GPa, which is a bulk modulus of 224 GPa. Each 1% of volume changes a by 0.27%, b by 0.26% and c by 0.40%, and the angles too.", "The integral of the spin density's size, which is 0.73 μB per atom, changes by −1.55% when squeezed and by +1.52% when stretched, so d ln m/d ln V is 0.77. The net moment changes by −0.017 and +0.017 μB per formula unit.", "The remaining notes are on the crystal's structure and ground state.", "The crystal lies 35 meV per atom above another structure of this formula, one from the Materials Project in space group P4/mmm."]}, "run_times": {"this_property": ["r²SCAN relaxation in a fixed cell, 9 runs (4 atoms, 4,320 k-points, spin-polarised): from 41 s (1 step) to 86 s (4 steps) on 16 vCPUs (AMD EPYC), summing to 8.5 min."]}}